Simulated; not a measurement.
{"formula": "La2AuAs2O", "space_group": "C2/m", "property": "band gap under pressure", "method": {"name": "r²SCAN, from cells of slightly less and more volume with the shape and atoms relaxed, at 0 K", "program": "dft", "known_error": "In our tests of r²SCAN on nine mostly stiff crystals without moments, the gap's dE/d ln V was on average 1.0 eV from the measured one and its dE/dP 7 meV per GPa, though a soft crystal's error per GPa can be many times that."}, "notes": ["The slopes leave out spin–orbit coupling, which can change them."], "caution": "Some of these results are doubtful; see the notes after them.", "structure": {"cell": {"a": 15.634, "b": 4.393, "c": 10.361, "beta": 130.79}, "sites": [["La", "4i", 0.1356, 0, 0.318], ["La", "4i", 0.1772, 0, 0.7362], ["Au", "4i", 0.4135, 0, 0.1278], ["As", "4i", 0.1463, 0, 0.0279], ["As", "4i", 0.4456, 0, 0.5459], ["O", "4i", 0.2769, 0, 0.628]], "relaxed_in": "r²SCAN", "starting_structure": "a calculated one, made by putting other elements into a structure from the Materials Project or the Crystallography Open Database and relaxing it with the learned potential PET-OMat"}, "values": {"gap_slope_with_pressure_meV_per_GPa": -4.4, "gap_slope_with_log_volume_eV": 0.34, "least_direct_gap_slope_with_log_volume_eV": 0.64, "hydrostatic_bulk_modulus_GPa": 77.2}, "ground_state": {"method": "r²SCAN", "program": "dft", "energy_above_hull_meV_per_atom": 0, "band_gap_eV": 0.09, "band_gap_with_spin_orbit_eV": 0.12, "magnetic_order": "none"}, "notes_on_the_results": {"notes": ["With 1% less and more volume (steps of 0.01 in ln V), and the shape and atoms relaxed, the pressure changes by +0.79 and −0.75 GPa, which is a bulk modulus of 77.2 GPa. Each 1% of volume changes a by 0.58%, b by 0.17% and c by 0.23%, and the angles too.", "The r²SCAN gap changes by −3 meV when squeezed and by +4 meV when stretched, so dE/d ln V is 0.34 eV and dE/dP is −4.4 meV per GPa.", "The least direct gap changes by −6 meV when squeezed and by +7 meV when stretched, so its dE/d ln V is 0.64 eV and its dE/dP is −8.2 meV per GPa.", "In this method a strain lowers the structure's energy, so it is mechanically unstable, and these results are for it with its symmetry kept.", "A slope of under 1 eV in the volume is within the method's error, so even its sign is unsure.", "The remaining notes are on the crystal's structure and ground state.", "In r²SCAN, a gap as narrow as this crystal's is often half the real one, or less."]}, "run_times": {"this_property": ["r²SCAN relaxation in a fixed cell, 7 runs (12 atoms, 160 k-points): from 15 s (1 step) to 54 s (6 steps) on 16 vCPUs (AMD EPYC), summing to 4.0 min.", "r²SCAN single point with band energies, 3 runs (12 atoms, 81 k-points, bands at 149 k-points): 17 to 23 s each on 16 vCPUs (AMD EPYC), summing to 61 s.", "Together these used 79 vCPU-minutes."]}}